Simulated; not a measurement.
{"formula": "Zr6FeZn5", "space_group": "Immm", "property": "plasma frequency and Fermi velocity", "method": {"name": "r²SCAN", "program": "The DFT code and BoltzTraP2 26.3.1", "known_error": "In our tests on 28 metals, its plasma frequencies missed the measured ones by 13% in the median and were mostly too high, most of all in the magnets Fe and FeSn, at 1.7 and 2.6 times the measured."}, "notes": ["BoltzTraP2 interpolated the bands from 1173 irreducible k-points. The sums over the Fermi surface are at 300 K, without spin–orbit coupling. The plasma frequency is Drude's, unscreened. All electrons are taken to have one mean free path λ, which isn't calculated. Correlations that make electrons heavier are left out.", "These are the figures of the magnetic order that is given, and can change much with that order.", "The remaining notes are on the crystal's structure and ground state.", "r²SCAN puts the magnetic metals Cr, Fe and Co too low in energy beside many of their compounds, so one that has been made can seem unstable, most of all where that element is among its competing phases.", "r²SCAN can give a metal moments that are too large, or that the real one lacks, and can choose the wrong order."], "values": {"plasma_frequency_eV": 2.27, "rms_fermi_velocity_1e5_m_per_s": 2.38, "resistivity_times_mean_free_path_1e-16_ohm_m2": 24.7, "lowest_plasma_frequency_eV": 2.13, "highest_plasma_frequency_eV": 2.44, "resistivity_times_mean_free_path_along_best_axis_1e-16_ohm_m2": 21.4, "resistivity_times_mean_free_path_along_worst_axis_1e-16_ohm_m2": 27.7, "spin_polarisation_of_current_percent": 37}, "structure": {"cell": {"a": 4.684, "b": 6.605, "c": 14.048}, "sites": [["Zr", "4g", 0, 0.2432, 0], ["Zr", "8l", 0, 0.2541, 0.3368], ["Fe", "2b", 0, 0.5, 0.5], ["Zn", "2c", 0.5, 0.5, 0], ["Zn", "4i", 0, 0, 0.1707], ["Zn", "4j", 0.5, 0, 0.3327]], "relaxed_in": "r²SCAN", "starting_structure": "a calculated one from the Alexandria database"}, "ground_state": {"method": "r²SCAN", "program": "dft", "energy_above_hull_meV_per_atom": 35, "magnetic_order": "ferrimagnetic"}, "notes_on_the_results": {"notes": ["The plasma frequency is 2.44 eV along a, 2.24 along b and 2.13 along c, with a root mean square of 2.27.", "The resistivity times λ is 21.4 × 10⁻¹⁶ Ω m² along a, 26.0 along b and 27.7 along c, with a harmonic mean of 24.7.", "The mean plasma frequency is 1.88 eV for the majority spin and 1.27 eV for the minority spin, which add in squares. In these sums the two spins have 0.52 and 0.12 states per eV and atom, with root-mean-square velocities of 2.18 and 3.11 × 10⁵ m/s. With one relaxation time, the current's spin polarisation is 37%, in favour of the majority spin."]}, "run_times": {"this_property": ["r²SCAN single point with band energies, 8 runs (12 atoms, 480 k-points, spin-polarised): from 28 s (bands at 65 k-points) to 57 s (bands at 587 k-points) on 16 vCPUs (AMD EPYC), summing to 6.4 min.", "BoltzTraP2, band interpolation and Boltzmann transport, 4 runs (12 atoms): from 3 s (13 bands, 65 irreducible k-points) to 8 s (14 bands, 1,173 irreducible k-points) on 4 vCPUs (Intel Xeon), summing to 18 s.", "Together these used 1.7 vCPU-hours."]}}